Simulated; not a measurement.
{"formula": "La4N2S3", "space_group": "C2/m", "property": "Seebeck coefficient against doping and temperature", "of": {"carriers": "holes"}, "method": {"name": "Boltzmann equation at a constant relaxation time, on HSE06's bands with spin–orbit coupling, as our own script fitted them to its levels and r²SCAN's", "program": "The DFT code and BoltzTraP2 26.3.1", "known_error": "In our only tests with gaps over 1 eV in r²SCAN, on three oxides and TiCoSb, whose gaps reach 2.2 eV, it fell short of all 14 measured coefficients, typically by a third. Our checks add no k-points between the lines that a note describes, so a value can occasionally be off by several times what they show, above all where many bands cross near an edge, as in a supercell."}, "notes": ["Each mass is that of one parabolic band with as many holes and the same conductivity or Seebeck coefficient.", "The values without an axis are for grains of all orientations side by side. In so low a symmetry the axes are the conductivity's principal ones, which are found anew at each doping and temperature.", "While one sign of carrier conducts, the coefficient depends on how the relaxation time changes with energy, and not on its length. The second set of values has scattering in proportion to the density of states, which in doped crystals missed measurements by more, nearly always falling short, and sometimes had the wrong sign.", "Doping only moves the Fermi level in the static crystal's bands, which is crude at 10²¹ per cm³. Phonon drag and polarons are left out, and whether the crystal can be so doped or so heated isn't calculated.", "The remaining notes are on the crystal's structure and ground state.", "The gap in r²SCAN+rVV10 is typically 20 to 30% too narrow, by our tests."], "caution": "Some of these results are doubtful; see the notes after them.", "structure": {"cell": {"a": 13.697, "b": 4.08, "c": 10.652, "beta": 131.17}, "sites": [["La", "4i", 0.2555, 0, 0.3609], ["La", "4i", 0.4365, 0, 0.1384], ["N", "4i", 0.349, 0, 0.6434], ["S", "2a", 0, 0, 0], ["S", "4i", 0.1597, 0, 0.7729]], "relaxed_in": "r²SCAN+rVV10", "starting_structure": "a calculated one from the Open Quantum Materials Database"}, "values": {"net_doping_per_cm3": [1e+18, 1e+19, 1e+20, 1e+21], "seebeck_coefficient_microvolt_per_K": {"300 K": [566, 370, 187, 72], "600 K": [682, 484, 292, 137], "900 K": [749, 550, 355, 176]}, "seebeck_coefficient_with_scattering_by_density_of_states_microvolt_per_K": {"300 K": [500, 303, 127, 0], "600 K": [600, 402, 210, 50], "900 K": [663, 465, 269, 94]}, "seebeck_coefficient_by_axis_microvolt_per_K": {"best conducting": {"300 K": [563, 367, 184, 61], "600 K": [670, 472, 280, 125], "900 K": [736, 538, 343, 166]}, "second": {"300 K": [576, 379, 196, 80], "600 K": [696, 498, 306, 149], "900 K": [762, 564, 368, 186]}, "third": {"300 K": [553, 357, 184, 111], "600 K": [715, 517, 328, 167], "900 K": [780, 582, 385, 194]}}, "conductivity_over_relaxation_time_1e18_per_ohm_m_s": {"300 K": [0.022, 0.22, 2.1, 15], "600 K": [0.018, 0.18, 1.7, 14], "900 K": [0.014, 0.14, 1.4, 12]}, "conductivity_over_relaxation_time_by_axis_1e18_per_ohm_m_s": {"best conducting": {"300 K": [0.042, 0.42, 4.0, 27], "600 K": [0.032, 0.32, 3.1, 24], "900 K": [0.025, 0.24, 2.4, 20]}, "second": {"300 K": [0.019, 0.19, 1.8, 16], "600 K": [0.017, 0.17, 1.6, 15], "900 K": [0.014, 0.14, 1.4, 13]}, "third": {"300 K": [0.0044, 0.043, 0.38, 3.7], "600 K": [0.0038, 0.038, 0.37, 3.7], "900 K": [0.0036, 0.036, 0.36, 3.4]}}, "fermi_level_below_the_valence_band_top_eV": {"300 K": [-0.1, -0.04, 0.03, 0.16], "600 K": [-0.27, -0.16, -0.03, 0.13], "900 K": [-0.48, -0.3, -0.12, 0.09]}, "conductivity_mass_in_electron_masses": {"300 K": [1.3, 1.3, 1.4, 1.8], "600 K": [1.6, 1.6, 1.7, 2.0], "900 K": [2.0, 2.0, 2.0, 2.3]}, "seebeck_mass_in_electron_masses": {"300 K": [1.8, 1.8, 1.9, 2.5], "600 K": [2.1, 2.2, 2.2, 2.7], "900 K": [2.4, 2.4, 2.4, 2.6]}, "highest_power_factor_over_relaxation_time_1e10_W_per_m_K2_s": {"300 K": null, "600 K": 26, "900 K": 37}, "doping_at_that_power_factor_per_cm3": {"300 K": null, "600 K": 1e+21, "900 K": 1e+21}, "seebeck_coefficient_at_that_power_factor_microvolt_per_K": {"300 K": null, "600 K": 137, "900 K": 176}, "with_a_coefficient_of_at_least_100_microvolt_per_K": {"highest_power_factor_over_relaxation_time_1e10_W_per_m_K2_s": {"300 K": 7.9}, "doping_at_that_power_factor_per_cm3": {"300 K": 2e+20}, "seebeck_coefficient_at_that_power_factor_microvolt_per_K": {"300 K": 134}}, "gap_of_these_bands_eV": 2.17}, "ground_state": {"method": "r²SCAN+rVV10", "program": "dft", "energy_above_hull_meV_per_atom": 15, "magnetic_order": "none"}, "notes_on_the_results": {"notes": ["The bands are r²SCAN's, corrected by a fit to HSE06's own levels at 57 k-points. Near the edges the fit misses a point that is left out of it by about 3 meV, on average.", "The bands have a gap of 2.17 eV, against a gap of 1.64 eV in r²SCAN with spin–orbit coupling. HSE06 places f bands only roughly, so these results would be unreliable if the narrow f bands of La lay near a band edge, which this calculation doesn't tell.", "Within 0.3 eV of their top, the valence bands have maxima at the zone-boundary point k = (1, 0, −0.5) (one valley), at a point near k = (0.01, 0.43, 0.49) (2 valleys, 0.18 eV lower) and at a point near k = (0.7, 0.49, −0.26) (2 valleys, 0.27 eV lower). Here k is in the reciprocal axes of the conventional cell. Valleys with a barrier of under 15 meV between them count as one. Where two bands cross, the interpolation can make the crossing look like a valley.", "The sums count the calculated bands' states within 1.2 eV of the band edges, with BoltzTraP2's limit on the Fermi function's argument (fd._FD_XMAX) set to 60. For the second set, our script finds the mean squared velocity at each energy in bins of 0.005 meV, on up to eight randomly shifted k-meshes.", "BoltzTraP2 interpolated the bands from 740 k-points that symmetry leaves distinct, and misses further points near the edges by about 1 meV. The crystal's lattice planes lie up to 8.0 Å apart, so each k-point near a band edge was put on a line of 12 across the zone, at right angles to those planes. As a check, the sums were repeated with lines of half as many, and with a Fourier series that is smoother from one line to the next, each time with other random shifts. That changes the given tables of Seebeck coefficients and conductivities by 4% or less, with a coefficient's size taken as at least 86 μV/K and at most 500. Any that it changes by over 5%, or doesn't give, is null, as is an axis's coefficient wherever its conductivity is. So is any mass or power factor that rests on one, or itself changes by over 10%, or whose best doping isn't settled.", "The highest power factor is sought among the dopings of 10¹⁷ to 10²¹ per cm³ that give the coefficient the carriers' own sign, and leave the Fermi level within 0.5 eV of the gap. At 600 and 900 K it is still rising at one of those limits.", "The remaining notes are on the crystal's structure and ground state.", "The crystal lies 15 meV per atom above another structure of this formula, one from the Materials Project in space group Pnnm."]}, "run_times": {"this_property": ["r²SCAN single point, 2 runs (9 atoms): 8 s (48 k-points) and 16 s (180 k-points) on 4 vCPUs (AMD EPYC).", "r²SCAN single point with band energies, 2 runs (9 atoms, 48 k-points): 12 s (bands at 23 k-points) and 22 s (bands at 90 k-points) on 4 vCPUs (AMD EPYC).", "r²SCAN+SOC single point with band energies, 6 runs (9 atoms, 48 k-points): from 7 s (bands at 12 k-points) to 40 s (bands at 154 k-points) on 16 vCPUs, summing to 1.7 min.", "Gaussian-process model of a hybrid's correction to the bands, 3 runs: 1 s each on 4 vCPUs (Intel Xeon), summing to 3 s.", "HSE06+SOC single point with band energies, 2 runs (9 atoms, 24 k-points, light settings): 48 s (bands at 20 k-points) and 64 s (bands at 25 k-points) on 16 vCPUs (AMD EPYC).", "r²SCAN+SOC single point with band energies, 3 runs (9 atoms, 48 k-points): from 72 s (bands at 149 k-points) to 4.1 min (bands at 150 k-points) on 16 vCPUs (Intel Xeon), summing to 6.7 min.", "BoltzTraP2, band interpolation and Boltzmann transport, 3 runs (9 atoms, 8 bands): from 10 s (469 irreducible k-points) to 20 s (740 irreducible k-points) on 4 vCPUs (AMD EPYC), summing to 40 s.", "BoltzTraP2, band interpolation and search for valleys (9 atoms, 8 bands, 297 irreducible k-points): 5 s on 4 vCPUs (AMD EPYC).", "Together these used 2.9 vCPU-hours."]}}